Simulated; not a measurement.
{"series": "Wet etching by H₂O₂, keeping its O–O bond, with 3 further water molecules: Hf(OH)₃ bound to a metal through O", "what_changes": "the group that leaves", "about": "These values are gathered from the members' own records, and the series may have further members that aren't given here. A pair of members is compared in the methods that have both. The methods disagree on it if two put it in opposite orders, each by more than any stated margin, and it's otherwise too close to tell if one is within that margin. Signs are counted likewise. A percentage is null where the mean size is within the margin. Agreement between methods doesn't show that they're right.", "quantities": [{"quantity": "the free-energy barrier at 25 °C, in kJ/mol, as the largest rise from the separate reactants, their complex or an intermediate", "methods_and_checks": ["Each cluster is a free molecule, whose name gives the bond that breaks after a dash, or as atoms 1 and 2 of its SMILES, and one step's rate isn't a film's etch rate. The functionals' values are def2-TZVPD single points by PySCF 2.15.1, in SMD water unless another continuum is named, on B3LYP-D4's structures, which a learned potential proposed, and with B3LYP-D4's vibrations. Any CCSD(T) is Psi4 1.11's DLPNO, with MP2's correction to the basis limit and ωB97M-V's solvation. The separate reactants are the cluster alone, and the etchant with its waters, each at 1 mol/L but for water, which is pure. Every method's barrier is along the path whose top is the lowest found by ωB97M-V, though it may start from a minimum beside that path, and every method's highest free energy is on that same path, which needn't be the lowest by the other methods. These calculations missed their check against measurements. ωB97M-V's barriers are 13 kJ/mol (17%) off on average for molecules in water, and order 49 of 53 clearly different pairs rightly, but its differences are about as far off as the measured ones are large. Against films' etch rates it's 27 kJ/mol (30%) off for Si, Ge and their compounds, and 44 (54%) too low for metals' oxides. It orders only 24 of 35 clear pairs of films rightly, and wrongly makes nitride faster than silica in dilute HF, and Ge slower than Si in H₂O₂.", "A metal starts with at most four neighbours here, fewer than it has in many solids, and so may react far more easily than its film. Its levels include its uptake of water, which is taken to be fast, so they aren't like for like with a nonmetal's. It can take up only the case's own few waters, which it shares with any second metal, so it may still have too few."], "members": [{"member": "Hf(OH)₃–OHf(OH)₃", "note": "Binding first.", "ωB97M-V": 59.3, "PBE0-D3(BJ)": 47.0, "r²SCAN-D4": 50.5, "LC-ωPBE-D3(BJ)": 57.4, "ωB97M-V in C-PCM": 71.6}, {"member": "Hf(OH)₃–OZr(OH)₃", "note": "Binding first.", "ωB97M-V": 57.0, "PBE0-D3(BJ)": 46.6, "r²SCAN-D4": 48.8, "LC-ωPBE-D3(BJ)": 55.8, "ωB97M-V in C-PCM": 65.7}, {"member": "Hf(OH)₃–OTi(OH)₃", "note": "Binding first.", "ωB97M-V": 57.7, "PBE0-D3(BJ)": 55.5, "r²SCAN-D4": 54.1, "LC-ωPBE-D3(BJ)": 58.5, "ωB97M-V in C-PCM": 68.3}, {"member": "Hf(OH)₃–OAl(OH)₂(H₂O)", "note": "Binding first.", "ωB97M-V": 50.4, "PBE0-D3(BJ)": 39.7, "r²SCAN-D4": 45.6, "LC-ωPBE-D3(BJ)": 47.7}, {"member": "Hf(OH)₃–OY(OH)₂(H₂O)", "note": "Binding first.", "ωB97M-V": 61.4, "PBE0-D3(BJ)": 60.7, "r²SCAN-D4": 57.5, "LC-ωPBE-D3(BJ)": 61.0, "ωB97M-V in C-PCM": 66.8}]}, {"quantity": "the path's highest free energy above the separate reactants at 25 °C, in kJ/mol", "methods_and_checks": ["Each cluster is a free molecule, whose name gives the bond that breaks after a dash, or as atoms 1 and 2 of its SMILES, and one step's rate isn't a film's etch rate. The functionals' values are def2-TZVPD single points by PySCF 2.15.1, in SMD water unless another continuum is named, on B3LYP-D4's structures, which a learned potential proposed, and with B3LYP-D4's vibrations. Any CCSD(T) is Psi4 1.11's DLPNO, with MP2's correction to the basis limit and ωB97M-V's solvation. The separate reactants are the cluster alone, and the etchant with its waters, each at 1 mol/L but for water, which is pure. Every method's barrier is along the path whose top is the lowest found by ωB97M-V, though it may start from a minimum beside that path, and every method's highest free energy is on that same path, which needn't be the lowest by the other methods. These calculations missed their check against measurements. ωB97M-V's barriers are 13 kJ/mol (17%) off on average for molecules in water, and order 49 of 53 clearly different pairs rightly, but its differences are about as far off as the measured ones are large. Against films' etch rates it's 27 kJ/mol (30%) off for Si, Ge and their compounds, and 44 (54%) too low for metals' oxides. It orders only 24 of 35 clear pairs of films rightly, and wrongly makes nitride faster than silica in dilute HF, and Ge slower than Si in H₂O₂.", "A metal starts with at most four neighbours here, fewer than it has in many solids, and so may react far more easily than its film. Its levels include its uptake of water, which is taken to be fast, so they aren't like for like with a nonmetal's. It can take up only the case's own few waters, which it shares with any second metal, so it may still have too few."], "members": [{"member": "Hf(OH)₃–OHf(OH)₃", "ωB97M-V": -62.9, "PBE0-D3(BJ)": -43.1, "r²SCAN-D4": -71.4, "LC-ωPBE-D3(BJ)": -57.0, "ωB97M-V in C-PCM": -95.3}, {"member": "Hf(OH)₃–OZr(OH)₃", "ωB97M-V": -56.1, "PBE0-D3(BJ)": -34.8, "r²SCAN-D4": -60.2, "LC-ωPBE-D3(BJ)": -49.3, "ωB97M-V in C-PCM": -93.5}, {"member": "Hf(OH)₃–OTi(OH)₃", "ωB97M-V": -5.9, "PBE0-D3(BJ)": 3.8, "r²SCAN-D4": -20.8, "LC-ωPBE-D3(BJ)": 1.1, "ωB97M-V in C-PCM": -23.2}, {"member": "Hf(OH)₃–OAl(OH)₂(H₂O)", "ωB97M-V": -38.7, "PBE0-D3(BJ)": -37.5, "r²SCAN-D4": -54.8, "LC-ωPBE-D3(BJ)": -34.5}, {"member": "Hf(OH)₃–OY(OH)₂(H₂O)", "ωB97M-V": -76.5, "PBE0-D3(BJ)": -55.8, "r²SCAN-D4": -82.1, "LC-ωPBE-D3(BJ)": -70.4, "ωB97M-V in C-PCM": -112.6}]}, {"quantity": "the free energy of the whole reaction with the neutral reagent, between separate molecules with no explicit water at 25 °C, in kJ/mol", "methods_and_checks": ["Each cluster is a free molecule, whose name gives the bond that breaks after a dash, or as atoms 1 and 2 of its SMILES, and one step's rate isn't a film's etch rate. The functionals' values are def2-TZVPD single points by PySCF 2.15.1, in SMD water unless another continuum is named, on B3LYP-D4's structures, which a learned potential proposed, and with B3LYP-D4's vibrations. Any CCSD(T) is Psi4 1.11's DLPNO, with MP2's correction to the basis limit and ωB97M-V's solvation. The separate reactants are the cluster alone, and the etchant with its waters, each at 1 mol/L but for water, which is pure.", "Against eight measured equilibria, ωB97M-V's net reactions are 28 kJ/mol (109%) too favourable for the four in which HF replaces a borate's OH, and 6 (47%) off on average for the rest."], "members": [{"member": "Hf(OH)₃–OHf(OH)₃", "ωB97M-V": 2.9, "PBE0-D3(BJ)": 7.6, "r²SCAN-D4": -0.2, "LC-ωPBE-D3(BJ)": 6.7, "CCSD(T)": 5.5, "ωB97M-V in C-PCM": -2.2}, {"member": "Hf(OH)₃–OZr(OH)₃", "ωB97M-V": 1.4, "PBE0-D3(BJ)": 6.7, "r²SCAN-D4": -1.1, "LC-ωPBE-D3(BJ)": 5.6, "CCSD(T)": 5.3, "ωB97M-V in C-PCM": -4.4}, {"member": "Hf(OH)₃–OTi(OH)₃", "ωB97M-V": 11.7, "PBE0-D3(BJ)": 17.2, "r²SCAN-D4": 9.1, "LC-ωPBE-D3(BJ)": 16.6, "CCSD(T)": 18.0, "ωB97M-V in C-PCM": 5.2}, {"member": "Hf(OH)₃–OAl(OH)₂(H₂O)", "ωB97M-V": 10.3, "PBE0-D3(BJ)": 17.6, "r²SCAN-D4": 9.5, "LC-ωPBE-D3(BJ)": 16.6, "CCSD(T)": 9.6, "ωB97M-V in C-PCM": 12.5}, {"member": "Hf(OH)₃–OY(OH)₂(H₂O)", "ωB97M-V": 8.5, "PBE0-D3(BJ)": 16.3, "r²SCAN-D4": 8.4, "LC-ωPBE-D3(BJ)": 13.3, "CCSD(T)": 11.9, "ωB97M-V in C-PCM": 12.5}], "agreement": {"margin": 4.0, "all methods": {"on_each_member's_sign": {"agree": 3, "disagree": 1, "too_close_to_tell": 1}, "on_each_pair's_order": {"agree": 6, "disagree": 2, "too_close_to_tell": 2}}, "PBE0-D3(BJ) against ωB97M-V": {"on_each_member's_sign": {"agree": 3, "disagree": 0, "too_close_to_tell": 2}, "on_each_pair's_order": {"agree": 6, "disagree": 0, "too_close_to_tell": 4}, "mean_difference": 6.12, "mean_absolute_difference_as_percent_of_the_mean_size": 87.9, "mean_absolute_difference_in_changes_between_members_as_percent_of_their_mean_size": 29.3}, "r²SCAN-D4 against ωB97M-V": {"on_each_member's_sign": {"agree": 3, "disagree": 0, "too_close_to_tell": 2}, "on_each_pair's_order": {"agree": 6, "disagree": 0, "too_close_to_tell": 4}, "mean_difference": -1.82, "mean_absolute_difference_as_percent_of_the_mean_size": 26.1, "mean_absolute_difference_in_changes_between_members_as_percent_of_their_mean_size": 27.9}, "LC-ωPBE-D3(BJ) against ωB97M-V": {"on_each_member's_sign": {"agree": 3, "disagree": 0, "too_close_to_tell": 2}, "on_each_pair's_order": {"agree": 6, "disagree": 0, "too_close_to_tell": 4}, "mean_difference": 4.8, "mean_absolute_difference_as_percent_of_the_mean_size": 69.0, "mean_absolute_difference_in_changes_between_members_as_percent_of_their_mean_size": 20.4}, "CCSD(T) against ωB97M-V": {"on_each_member's_sign": {"agree": 3, "disagree": 0, "too_close_to_tell": 2}, "on_each_pair's_order": {"agree": 6, "disagree": 0, "too_close_to_tell": 4}, "mean_difference": 3.1, "mean_absolute_difference_as_percent_of_the_mean_size": 48.6, "mean_absolute_difference_in_changes_between_members_as_percent_of_their_mean_size": 54.6}, "ωB97M-V in C-PCM against ωB97M-V": {"on_each_member's_sign": {"agree": 3, "disagree": 0, "too_close_to_tell": 2}, "on_each_pair's_order": {"agree": 6, "disagree": 0, "too_close_to_tell": 4}, "mean_difference": -2.24, "mean_absolute_difference_as_percent_of_the_mean_size": 67.8, "mean_absolute_difference_in_changes_between_members_as_percent_of_their_mean_size": 103.6}}}]}